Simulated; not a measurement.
{"formula": "ZrSiS", "space_group": "P4/nmm", "property": "sound speeds, the Debye temperature, and rough estimates of the thermal conductivity", "method": {"name": "Christoffel's equation for sound, starting from the crystal as relaxed in r²SCAN+D3", "program": "dft", "run_in": "r²SCAN+D3", "by_quantity": ["Debye temperature, longitudinal speed of sound, transverse speed of sound: r²SCAN+D3, from the elastic constants"], "in_general": "The elastic constants, from strained cells in the ground state's own method, give the speeds and the Debye temperature. Cahill's model gives the conductivity of a glass, and Slack's formula a rough one for the crystal, with no scattering calculated and the anharmonicity guessed from Poisson's ratio. In our test on 51 measured crystals, with r²SCAN's elastic constants, Slack's was typically off by a factor of 2.6, either way. The ground state's own program gives the stresses. Our own scripts fit the elastic constants to them, and apply the published formulas."}, "values": {"longitudinal_sound_speed_of_a_polycrystal_in_km/s": 7.4, "shear_sound_speed_of_a_polycrystal_in_km/s": 4.48, "Debye_mean_of_the_sound_speeds_in_km/s": 4.93, "highest_sound_speed_in_any_direction_in_km/s": 7.96, "lowest_sound_speed_in_any_direction_in_km/s": 4.1, "acoustic_impedance_of_a_polycrystal_in_MRayl": 36.8, "Debye_temperature_from_the_elastic_constants_in_K": 572, "least_lattice_thermal_conductivity_at_300_K_by_Cahill's_model_in_W/(m_K)": 1.13, "lattice_thermal_conductivity_at_300_K_by_Slack's_formula_in_W/(m_K)": null}, "structure": {"origin_choice": 2, "cell": {"a": 3.536, "c": 8.079}, "sites": [["Zr", "2c", 0.25, 0.25, 0.2694], ["Si", "2a", 0.75, 0.25, 0], ["S", "2c", 0.25, 0.25, 0.6222]], "relaxed_in": "r²SCAN+D3", "starting_structure": "a measured one from the Crystallography Open Database"}, "notes_on_the_results": {"notes": ["Sound, from the elastic constants by the DFT code's r²SCAN+D3: in a polycrystal 7.40 km/s lengthwise and 4.48 in shear, from a bulk modulus of 139 GPa, a shear modulus of 99.8 GPa and a density of 4.98 g/cm³. Its acoustic impedance is 36.8 MRayl.", "The three waves' speeds in km/s are 7.52, 5.24 and 4.36 along a; 6.67, 4.36 and 4.36 along c. Over all directions they range from 4.10 to 7.96.", "Debye temperature: 572 K, from a mean speed of 4.93 km/s, which is over the single crystal's directions and weights the slowest waves most.", "Cahill's model gives 1.13 W/(m K) at 300 K for the conductivity that its lattice would have as a glass, which is roughly the least that it could have.", "In r²SCAN+D3 it is a metal, whose electrons carry and scatter heat, so Slack's estimate is left out."]}, "run_times": {"this_calculation": ["r²SCAN+D3 relaxation in a fixed cell for the elastic constants, 4 runs (6 atoms, 3,249 k-points): from 23 s (4 steps) to 92 s (5 steps) on 16 vCPUs, summing to 3.8 min."]}}